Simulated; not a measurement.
{"material": "InAs/Hg₀.₄₃₇₅Cd₀.₀₆₂₅Mg₀.₅S₀.₄₃₇₅Te₀.₅₆₂₅ on InAs(110)", "family": "junctions between semiconductors of different families", "design": {"substrate": "InAs", "face": "110", "first": "InAs", "second": "Hg0.4375Cd0.0625Mg0.5S0.4375Te0.5625"}, "junction": "InAs/Hg₀.₄₃₇₅Cd₀.₀₆₂₅Mg₀.₅S₀.₄₃₇₅Te₀.₅₆₂₅ on InAs(110)", "substrate": "InAs", "face": "110", "method": "VASP. Each layer is strained to the substrate's lattice and relaxed in r²SCAN+rVV10. Its band edges are HSE06's, plus the shift that spin–orbit coupling gives the valence edge in r²SCAN. A superlattice of the two, relaxed in r²SCAN, lines them up. An alloy's conduction edge is the centre of its lowest unfolded valley. Its valence edge comes from the centre of its cell's three top levels, split again by the standard three-band formula, with its parents' calculated splitting under this strain and the cell's own strength of spin–orbit coupling.", "check_against_measurements": {"summary": "Against 14 measured junctions between families, the barrier for holes missed by 0.38 eV on average and by up to 0.75. Ten have germanium or its tin alloy as one side, six of them from one laboratory, and all ten steps came out too large in size. Only two join a III–V to a II–VI, and both came out about 0.2 eV too small. The other two, with silicon and copper chloride, came out 0.6 eV too small, and silicon-rich layers were left out of these rules after that was seen. Ten were measured on (001), where the offset depends on the interface's make-up, and all were calculated on (110). Barriers for electrons missed by 0.34 on average, their changes were no better than predicting none, and the gaps weren't scored.", "properties": {"barrier for holes": {"bar": "missed, with values 0.38 eV off on average against a bar of 0.34, though its error in a change is 0.17 where predicting no change has 0.49", "least_change_taken_as_resolved": "0.65 eV"}}, "failed": {"barrier for electrons": "an error in a change of 0.34 eV, against a bar of 0.17 and 0.33 for predicting no change"}}, "limits": "The atoms are at rest and the interfaces abrupt. Each layer is taken as coherent and uniform, whether or not it could be grown so. This method's gaps are mostly too small, by up to about 0.3 eV in cubic III–V compounds, 0.5 in cubic II–VI ones and 0.9 in ZnO, so it can close a narrow gap that is really open. Real interfaces between families mix and dope each other, which is left out. Against the centre of the top levels in cells of 256 atoms, in r²SCAN without spin–orbit coupling, an alloy's valence edge was mostly within 0.04 eV, but up to 0.12 too low in alloys of very unlike anions, whose highest, partly localised level lay up to 0.18 above it. The small cell also mixes the valleys, so the conduction edge can lie 0.3 eV above the cell's lowest level, and is then uncertain by about 0.1.", "definition": "A barrier is the step in energy that a carrier meets in passing from the first layer into the second, as the mean of the superlattice's two interfaces. For electrons it is the second layer's conduction edge less the first's, and for holes the first layer's valence edge less the second's.", "barriers_eV": {"HSE06": {"electrons": 0.578, "holes": 0.43}, "HSE06 with spin–orbit coupling": {"electrons": 0.578, "holes": 0.396}}, "alignment_as_calculated": "of type I, with both carriers in the first layer, though its smaller barrier is near enough to zero for the method's error to change the type", "first_layer": {"material": "InAs", "cell": "four atoms", "unstrained_a_by_Vegards_law_A": 6.086, "mean_strain_in_plane_percent": 0.0, "strain_along_growth_axis_percent": -0.0, "mean_tensile_stress_in_plane_GPa": -0.0, "mean_bond_lengths_A": {"In–As": 2.635}, "band_gap_eV": {"HSE06": 0.407, "HSE06 with spin–orbit coupling": 0.3}, "HSE06_valleys_above_conduction_edge_eV": {"Γ": [-0.0], "L": [1.19, 1.19, 1.19, 1.19], "X": [1.74, 1.74, 1.74], "Δ": [1.8, 1.8, 1.8]}, "r2SCAN_splitting_of_top_two_valence_bands_eV": 0.0, "structure_before_relaxing": {"cell_A": [[4.303, 0.0, 0.0], [0.0, 6.086, 0.0], [0.0, 0.0, 4.303]], "symbols": ["In", "As", "In", "As"], "positions_A": [[0.0, 0.0, 1.076], [0.0, 1.522, 3.228], [2.152, 3.043, 3.228], [2.152, 4.564, 1.076]]}, "structure_after_relaxing": {"cell_A": [[4.303, 0.0, 0.0], [0.0, 6.086, 0.0], [0.0, 0.0, 4.303]], "symbols": ["In", "As", "In", "As"], "positions_A": [[0.0, 0.0, 1.076], [0.0, 1.522, 3.228], [2.152, 3.043, 3.228], [2.152, 4.564, 1.076]]}}, "second_layer": {"material": "Hg0.4375Cd0.0625Mg0.5S0.4375Te0.5625", "cell": "one special quasirandom structure of 32 atoms", "unstrained_a_by_Vegards_law_A": 6.18, "mean_strain_in_plane_percent": -1.52, "strain_along_growth_axis_percent": 1.15, "mean_tensile_stress_in_plane_GPa": -0.9, "mean_bond_lengths_A": {"Cd–S": 2.551, "Cd–Te": 2.82, "Hg–S": 2.608, "Hg–Te": 2.792, "Mg–S": 2.46, "Mg–Te": 2.761}, "band_gap_eV": {"HSE06": 1.416, "HSE06 with spin–orbit coupling": 1.274}, "HSE06_valleys_above_conduction_edge_eV": {"Γ": [0.0], "L": [1.35, 1.33, 1.19, 1.11], "X": [1.78, 1.82, 1.74], "Δ": [1.87, 1.91, 1.77]}, "splitting_of_top_two_valence_bands_from_its_parents_under_this_strain_eV": 0.091, "small_cells_own_highest_level_above_the_valence_edge_eV": 0.042, "structure_before_relaxing": {"cell_A": [[8.607, 0.0, 0.0], [0.0, 12.172, 0.0], [0.0, 0.0, 8.821]], "symbols": ["Mg", "S", "Hg", "S", "Mg", "S", "Mg", "Te", "Hg", "S", "Hg", "S", "Mg", "Te", "Hg", "S", "Hg", "Te", "Mg", "Te", "Mg", "Te", "Mg", "Te", "Hg", "Te", "Cd", "S", "Hg", "Te", "Mg", "Te"], "positions_A": [[0.0, 0.0, 1.103], [0.0, 1.522, 3.308], [2.152, 3.043, 3.308], [2.152, 4.564, 1.103], [0.0, 0.0, 5.513], [0.0, 1.522, 7.718], [2.152, 3.043, 7.718], [2.152, 4.564, 5.513], [0.0, 6.086, 1.103], [0.0, 7.608, 3.308], [2.152, 9.129, 3.308], [2.152, 10.65, 1.103], [0.0, 6.086, 5.513], [0.0, 7.608, 7.718], [2.152, 9.129, 7.718], [2.152, 10.65, 5.513], [4.303, 0.0, 1.103], [4.303, 1.522, 3.308], [6.455, 3.043, 3.308], [6.455, 4.564, 1.103], [4.303, 0.0, 5.513], [4.303, 1.522, 7.718], [6.455, 3.043, 7.718], [6.455, 4.564, 5.513], [4.303, 6.086, 1.103], [4.303, 7.608, 3.308], [6.455, 9.129, 3.308], [6.455, 10.65, 1.103], [4.303, 6.086, 5.513], [4.303, 7.608, 7.718], [6.455, 9.129, 7.718], [6.455, 10.65, 5.513]]}, "structure_after_relaxing": {"cell_A": [[8.607, 0.0, 0.0], [0.0, 12.172, 0.0], [0.0, 0.0, 8.84]], "symbols": ["Mg", "S", "Hg", "S", "Mg", "S", "Mg", "Te", "Hg", "S", "Hg", "S", "Mg", "Te", "Hg", "S", "Hg", "Te", "Mg", "Te", "Mg", "Te", "Mg", "Te", "Hg", "Te", "Cd", "S", "Hg", "Te", "Mg", "Te"], "positions_A": [[0.045, 0.051, 1.133], [0.038, 1.311, 3.297], [2.076, 3.007, 3.251], [1.978, 4.412, 1.094], [0.178, 0.211, 5.545], [0.081, 1.367, 7.796], [1.908, 3.005, 7.939], [2.01, 4.535, 5.586], [-0.004, 6.119, 1.22], [0.067, 7.709, 3.236], [2.105, 9.38, 3.262], [2.047, 10.801, 1.115], [-0.001, 6.379, 5.248], [-0.069, 7.629, 7.719], [2.057, 9.391, 7.783], [1.982, 10.732, 5.506], [4.331, -0.088, 1.049], [4.329, 1.395, 3.38], [6.716, 2.778, 3.345], [6.447, 4.353, 1.118], [4.074, -0.279, 5.531], [4.237, 1.51, 7.63], [6.704, 2.78, 7.705], [6.636, 4.467, 5.511], [4.065, 5.871, 1.055], [4.294, 7.662, 3.234], [6.634, 9.233, 3.148], [6.632, 10.781, 1.117], [4.344, 6.065, 5.544], [4.303, 7.731, 7.807], [6.489, 9.398, 7.99], [6.548, 10.71, 5.549]]}}, "superlattice_before_relaxing": {"cell_A": [[8.607, 0.0, 0.0], [0.0, 12.172, 0.0], [0.0, 0.0, 34.894]], "symbols": ["In", "As", "In", "As", "In", "As", "In", "As", "In", "As", "In", "As", "In", "As", "In", "As", "In", "As", "In", "As", "In", "As", "In", "As", "In", "As", "In", "As", "In", "As", "In", "As", "In", "As", "In", "As", "In", "As", "In", "As", "In", "As", "In", "As", "In", "As", "In", "As", "In", "As", "In", "As", "In", "As", "In", "As", "In", "As", "In", "As", "In", "As", "In", "As", "Mg", "S", "Hg", "S", "Mg", "S", "Mg", "Te", "Hg", "S", "Hg", "S", "Mg", "Te", "Hg", "S", "Hg", "Te", "Mg", "Te", "Mg", "Te", "Mg", "Te", "Hg", "Te", "Cd", "S", "Hg", "Te", "Mg", "Te", "Mg", "S", "Hg", "S", "Mg", "S", "Mg", "Te", "Hg", "S", "Hg", "S", "Mg", "Te", "Hg", "S", "Hg", "Te", "Mg", "Te", "Mg", "Te", "Mg", "Te", "Hg", "Te", "Cd", "S", "Hg", "Te", "Mg", "Te"], "positions_A": [[8.607, 0.0, 1.076], [8.607, 1.522, 3.228], [2.152, 3.043, 3.228], [2.152, 4.564, 1.076], [8.607, 0.0, 5.379], [8.607, 1.522, 7.531], [2.152, 3.043, 7.531], [2.152, 4.564, 5.379], [8.607, 0.0, 9.683], [8.607, 1.522, 11.834], [2.152, 3.043, 11.834], [2.152, 4.564, 9.683], [8.607, 0.0, 13.986], [8.607, 1.522, 16.138], [2.152, 3.043, 16.138], [2.152, 4.564, 13.986], [8.607, 6.086, 1.076], [8.607, 7.608, 3.228], [2.152, 9.129, 3.228], [2.152, 10.65, 1.076], [8.607, 6.086, 5.379], [8.607, 7.608, 7.531], [2.152, 9.129, 7.531], [2.152, 10.65, 5.379], [8.607, 6.086, 9.683], [8.607, 7.608, 11.834], [2.152, 9.129, 11.834], [2.152, 10.65, 9.683], [8.607, 6.086, 13.986], [8.607, 7.608, 16.138], [2.152, 9.129, 16.138], [2.152, 10.65, 13.986], [4.303, 0.0, 1.076], [4.303, 1.522, 3.228], [6.455, 3.043, 3.228], [6.455, 4.564, 1.076], [4.303, 0.0, 5.379], [4.303, 1.522, 7.531], [6.455, 3.043, 7.531], [6.455, 4.564, 5.379], [4.303, 0.0, 9.683], [4.303, 1.522, 11.834], [6.455, 3.043, 11.834], [6.455, 4.564, 9.683], [4.303, 0.0, 13.986], [4.303, 1.522, 16.138], [6.455, 3.043, 16.138], [6.455, 4.564, 13.986], [4.303, 6.086, 1.076], [4.303, 7.608, 3.228], [6.455, 9.129, 3.228], [6.455, 10.65, 1.076], [4.303, 6.086, 5.379], [4.303, 7.608, 7.531], [6.455, 9.129, 7.531], [6.455, 10.65, 5.379], [4.303, 6.086, 9.683], [4.303, 7.608, 11.834], [6.455, 9.129, 11.834], [6.455, 10.65, 9.683], [4.303, 6.086, 13.986], [4.303, 7.608, 16.138], [6.455, 9.129, 16.138], [6.455, 10.65, 13.986], [0.045, 0.051, 18.347], [0.038, 1.311, 20.511], [2.076, 3.007, 20.465], [1.978, 4.412, 18.308], [0.178, 0.211, 22.759], [0.081, 1.367, 25.01], [1.908, 3.005, 25.153], [2.01, 4.535, 22.8], [8.603, 6.119, 18.434], [0.067, 7.709, 20.45], [2.105, 9.38, 20.475], [2.047, 10.801, 18.329], [8.606, 6.379, 22.462], [8.538, 7.629, 24.932], [2.057, 9.391, 24.997], [1.982, 10.732, 22.72], [4.331, 12.084, 18.263], [4.329, 1.395, 20.593], [6.716, 2.778, 20.559], [6.447, 4.353, 18.332], [4.074, 11.893, 22.744], [4.237, 1.51, 24.844], [6.704, 2.78, 24.919], [6.636, 4.467, 22.724], [4.065, 5.871, 18.269], [4.294, 7.662, 20.448], [6.634, 9.233, 20.362], [6.632, 10.781, 18.331], [4.344, 6.065, 22.758], [4.303, 7.731, 25.021], [6.489, 9.398, 25.204], [6.548, 10.71, 22.763], [0.045, 0.051, 27.187], [0.038, 1.311, 29.351], [2.076, 3.007, 29.305], [1.978, 4.412, 27.149], [0.178, 0.211, 31.599], [0.081, 1.367, 33.85], [1.908, 3.005, 33.993], [2.01, 4.535, 31.64], [8.603, 6.119, 27.274], [0.067, 7.709, 29.291], [2.105, 9.38, 29.316], [2.047, 10.801, 27.169], [8.606, 6.379, 31.302], [8.538, 7.629, 33.773], [2.057, 9.391, 33.837], [1.982, 10.732, 31.561], [4.331, 12.084, 27.103], [4.329, 1.395, 29.434], [6.716, 2.778, 29.399], [6.447, 4.353, 27.172], [4.074, 11.893, 31.585], [4.237, 1.51, 33.684], [6.704, 2.78, 33.759], [6.636, 4.467, 31.565], [4.065, 5.871, 27.109], [4.294, 7.662, 29.288], [6.634, 9.233, 29.202], [6.632, 10.781, 27.171], [4.344, 6.065, 31.598], [4.303, 7.731, 33.861], [6.489, 9.398, 34.044], [6.548, 10.71, 31.603]]}, "superlattice_after_relaxing": {"cell_A": [[8.607, 0.0, 0.0], [0.0, 12.172, 0.0], [0.0, 0.0, 34.894]], "symbols": ["In", "As", "In", "As", "In", "As", "In", "As", "In", "As", "In", "As", "In", "As", "In", "As", "In", "As", "In", "As", "In", "As", "In", "As", "In", "As", "In", "As", "In", "As", "In", "As", "In", "As", "In", "As", "In", "As", "In", "As", "In", "As", "In", "As", "In", "As", "In", "As", "In", "As", "In", "As", "In", "As", "In", "As", "In", "As", "In", "As", "In", "As", "In", "As", "Mg", "S", "Hg", "S", "Mg", "S", "Mg", "Te", "Hg", "S", "Hg", "S", "Mg", "Te", "Hg", "S", "Hg", "Te", "Mg", "Te", "Mg", "Te", "Mg", "Te", "Hg", "Te", "Cd", "S", "Hg", "Te", "Mg", "Te", "Mg", "S", "Hg", "S", "Mg", "S", "Mg", "Te", "Hg", "S", "Hg", "S", "Mg", "Te", "Hg", "S", "Hg", "Te", "Mg", "Te", "Mg", "Te", "Mg", "Te", "Hg", "Te", "Cd", "S", "Hg", "Te", "Mg", "Te"], "positions_A": [[8.565, 0.067, 1.152], [8.595, 1.626, 3.268], [2.148, 3.135, 3.269], [2.134, 4.509, 1.048], [8.606, 0.052, 5.393], [8.609, 1.58, 7.552], [2.148, 3.114, 7.572], [2.153, 4.648, 5.428], [8.607, 0.086, 9.731], [8.604, 1.609, 11.888], [2.149, 3.131, 11.896], [2.148, 4.636, 9.729], [8.613, 0.104, 14.058], [8.617, 1.431, 16.317], [2.066, 3.038, 16.175], [2.155, 4.64, 14.072], [8.606, 5.998, 1.23], [8.595, 7.666, 3.257], [2.146, 9.166, 3.231], [2.143, 10.803, 1.161], [8.61, 6.169, 5.429], [8.61, 7.694, 7.572], [2.149, 9.218, 7.572], [2.152, 10.699, 5.393], [8.608, 6.161, 9.709], [8.604, 7.679, 11.86], [2.153, 9.19, 11.875], [2.15, 10.731, 9.731], [8.616, 6.164, 14.011], [8.641, 7.724, 16.134], [2.151, 9.252, 16.183], [2.145, 10.74, 14.01], [4.347, 0.034, 1.273], [4.31, 1.631, 3.334], [6.454, 3.158, 3.274], [6.468, 4.503, 1.033], [4.302, 0.053, 5.432], [4.301, 1.594, 7.561], [6.459, 3.107, 7.557], [6.452, 4.66, 5.432], [4.304, 0.077, 9.705], [4.309, 1.623, 11.827], [6.462, 3.144, 11.865], [6.459, 4.64, 9.702], [4.295, 0.072, 13.94], [4.285, 1.608, 16.048], [6.532, 2.979, 16.068], [6.458, 4.651, 14.033], [4.299, 5.985, 1.18], [4.312, 7.657, 3.227], [6.458, 9.211, 3.23], [6.462, 10.698, 1.065], [4.299, 6.182, 5.416], [4.3, 7.696, 7.569], [6.457, 9.208, 7.58], [6.453, 10.702, 5.41], [4.302, 6.154, 9.702], [4.308, 7.673, 11.854], [6.456, 9.206, 11.891], [6.457, 10.73, 9.735], [4.3, 6.185, 14.026], [4.295, 7.74, 16.151], [6.485, 9.205, 16.187], [6.458, 10.741, 14.039], [0.021, -0.142, 18.444], [0.067, 1.22, 20.517], [2.124, 2.944, 20.363], [2.037, 4.462, 18.281], [0.18, 0.138, 22.754], [0.068, 1.296, 24.996], [1.904, 2.917, 25.12], [1.991, 4.416, 22.748], [8.614, 6.236, 18.209], [0.061, 7.64, 20.439], [2.103, 9.28, 20.55], [2.078, 10.657, 18.302], [8.601, 6.273, 22.413], [8.543, 7.548, 24.876], [2.08, 9.289, 24.978], [2.0, 10.694, 22.732], [4.319, 12.171, 18.024], [4.333, 1.273, 20.505], [6.724, 2.645, 20.523], [6.436, 4.457, 18.449], [4.083, 11.862, 22.724], [4.241, 1.448, 24.84], [6.701, 2.722, 24.909], [6.638, 4.353, 22.685], [4.071, 6.049, 18.072], [4.279, 7.58, 20.462], [6.61, 9.124, 20.363], [6.565, 10.637, 18.278], [4.33, 5.925, 22.733], [4.332, 7.646, 24.969], [6.509, 9.332, 25.133], [6.545, 10.668, 22.723], [0.026, -0.048, 27.141], [0.036, 1.216, 29.292], [2.069, 2.917, 29.182], [1.982, 4.362, 27.076], [0.166, 0.132, 31.532], [0.025, 1.396, 33.767], [1.935, 2.937, 33.892], [1.976, 4.424, 31.533], [8.581, 6.054, 27.231], [0.064, 7.643, 29.255], [2.109, 9.328, 29.304], [2.038, 10.72, 27.14], [8.6, 6.302, 31.25], [8.603, 7.542, 33.727], [2.069, 9.441, 33.891], [1.993, 10.685, 31.545], [4.319, 12.011, 27.094], [4.317, 1.311, 29.437], [6.715, 2.663, 29.379], [6.443, 4.271, 27.174], [4.078, 11.859, 31.633], [4.292, 1.488, 33.749], [6.687, 2.915, 33.877], [6.656, 4.373, 31.532], [4.077, 5.827, 27.085], [4.278, 7.58, 29.292], [6.617, 9.142, 29.132], [6.618, 10.694, 27.11], [4.333, 5.89, 31.556], [4.275, 7.627, 33.775], [6.483, 9.237, 33.845], [6.539, 10.659, 31.508]]}, "run_times": ["r²SCAN+rVV10 relaxation of a strained layer in VASP, 2 runs (4 to 32 atoms): 54 to 4,463 s each on 16 vCPUs (AMD EPYC).", "r²SCAN and HSE06 levels of a strained layer in VASP, 2 runs (4 to 32 atoms): 94 to 1,431 s each on 16 vCPUs (AMD EPYC).", "r²SCAN levels of a strained layer, without and with spin–orbit coupling, in VASP, 2 runs (4 to 32 atoms): 46 to 1,267 s each on 16 vCPUs (AMD EPYC).", "r²SCAN relaxation of the superlattice in VASP (128 atoms): 3,136 s on 60 vCPUs (AMD EPYC)."]}